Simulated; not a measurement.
{"formula": "Ni3S2", "space_group": "R32", "property": "relaxed structure and ground state", "method": {"name": "vdW-DF-cx", "program": "VASP 6.6.1", "in_general": "The crystal is relaxed with density functional theory in VASP, a plane-wave PAW code, using vdW-DF-cx, a nonlocal van der Waals functional, with spin. DFT starts from a learned potential's guess (PET-MAD or PET-OMat) where that lies near the starting structure, and from the starting structure too where the guess goes far. A few collinear magnetic orders are tried wherever a moment survives, and the relaxation keeps the starting symmetry unless such an order lowers it. All this is at 0 K, for perfectly ordered crystals, without zero-point energy, spin–orbit coupling or a Hubbard U. VASP gives the energies, forces and stresses, and our own optimiser moves the atoms and the cell, with the stress corrected for the finite cutoff."}, "structure": {"cell": {"a": 5.667, "c": 7.01}, "sites": [["Ni", "9d", 0.7454, 0, 0], ["S", "6c", 0, 0, 0.2489]], "relaxed_in": "vdW-DF-cx", "starting_structure": "a measured one from the Crystallography Open Database", "before_relaxation": {"space_group": "R32", "cell": {"a": 5.746, "c": 7.135}, "sites": [["Ni", "9d", 0.747, 0, 0], ["S", "6c", 0, 0, 0.245]]}}, "values": {"volume_Å3_per_atom": 13.0, "density_g_per_cm3": 6.14, "formation_energy_eV_per_atom": -0.431, "band_gap_eV": 0.0, "magnetic_order": "none"}, "measured": ["Measured at an unlisted temperature: a = 5.746 Å and c = 7.135 Å (Fleet, American Mineralogist 62, 341, 1977; COD 9000564). The relaxed volume is 4.4% smaller. In the measured cell, the relaxed fractional coordinates put every atom within 0.03 Å of its measured place."], "notes_on_the_results": {"notes": ["Relaxed Ni₃S₂: space group R32, 5 atoms in the primitive cell, 13.00 Å³ per atom, 6.14 g/cm³", "Neighbours: Ni has 4 S (2 at 2.23 and 2 at 2.26 Å) and 4 Ni (2 at 2.46 and 2 at 2.50 Å) [NiS₄ tetrahedron, angles 101 to 127°]. S has 6 Ni (3 at 2.23 and 3 at 2.26 Å).", "Formation energy: −0.431 eV per atom, from ferromagnetic fcc Ni (space group Fm-3m) and orthorhombic S₈ (space group Fddd).", "Magnetism: no moments. No lower state came from starting with parallel spins.", "Band gap (vdW-DF-cx): none, so it is a metal. The density of states at the Fermi level, averaged over about 0.1 eV, is 0.39 per eV per atom."]}, "run_times": {"this_calculation": ["The learned potential PET-OMat, first guess at the structure, which DFT may not use (5 atoms): 16 s on 4 vCPUs (Intel Xeon).", "VASP, vdW-DF-cx single point, 5 runs (5 atoms): from 26 s (500 k-points, light settings) to 70 s (500 k-points, spin-polarised, light settings) on 16 vCPUs, summing to 3.6 min.", "The learned potential PET-OMat, finite-difference Hessian to precondition DFT's relaxation (5 atoms): 9 s on 4 vCPUs (Intel Xeon).", "VASP, vdW-DF-cx relaxation (5 atoms, 500 k-points, 3 steps): 80 s on 16 vCPUs (AMD EPYC).", "VASP, vdW-DF-cx single point with band energies (5 atoms, 686 k-points, bands at 213 k-points): 76 s on 16 vCPUs (AMD EPYC).", "Together these used 1.7 vCPU-hours."]}}